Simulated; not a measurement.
{"compound": "Rh(acac)3", "formula": "C15H21O6Rh", "g_per_mol": 400.2, "ligands_with_charges_guessed_from_their_bond_lengths": {"acac": "CC(=O)C=C(C)[O-], bound by 2 O in the start"}, "crystal": "This packing is hypothetical. The start is the measured structure of Cr(acac)3 (at 290 K, Chrzanowski et al., 2007, doi:10.1107/S0108270107033823; COD 2016084), with its Cr replaced by Rh. A real crystal of the compound, if there is one, may pack or join in another way, which would probably make it less volatile. As it's used here, it's in P2_1/c and is made of molecules, with 4 C15H21O6Rh in a primitive cell.", "method": "Plane-wave PAW DFT in VASP 6.6.1, at 520 eV, without spin–orbit coupling. rev-vdW-DF2 relaxed the crystal, with its cell and in its starting symmetry unless a mode at Γ proved clearly unstable, and the free molecule. r²SCAN-D4, r²SCAN+rVV10 and, in all but the dearest crystals, PBE0-D4 are single points on those structures. The compound is taken to stay this crystal and to evaporate whole: melting, other crystal forms, the loss of a ligand and decomposition weren't calculated, so a value doesn't show that it can be sublimed. Each molecule is in a cube that keeps it over 9 Å from its images, with a dipole correction. The crystal's k-mesh is 2×2×1 for its energies, in a primitive cell of 7.4×13.6×16.2 Å, and repeats over at least 10.5 Å for its relaxation. PBE0's exact exchange is cut off at 7 Å in both phases. No larger or smaller molecule was tried in the vapour. Every method shares rev-vdW-DF2's harmonic vibrations. The crystal has no thermal expansion or disorder, which overstates the entropy of sublimation and the pressure. The gas is ideal, with one conformer and any mirror image. Above its melting point the real pressure is the liquid's, which is lower. The vibrations come from finite differences, of 0.007 Å in the gas and 0.015 Å in the crystal, in a cell of 344 atoms at one k-point, with Phonopy and no dipole–dipole correction. Imaginary modes count as real, and none as under 8 cm⁻¹. By our own approximation, each group that can turn has a weak further spring, so that its entropy tends to a free rotor's and doesn't grow without limit.", "known_errors": ["In a check against measurements, rev-vdW-DF2 met our marks for enthalpies and temperatures, but missed our mark for changes between like compounds. They're mostly halides, carbonyls, cyclopentadienyls and β-diketonates, with no amide or alkoxide. Some vibrations, single points and gases' shapes were redone after its first scores.", "On 69 measured crystals the enthalpy's mean error was 13% in rev-vdW-DF2, 13% in r²SCAN-D4, 19% in r²SCAN+rVV10 and 11% in PBE0-D4, with biases of +8%, +3%, +17% and +3%. Part of that is the measurements', as two of one compound differ by 13% on average, in the 39 that have several. In rev-vdW-DF2 the change between 92 like pairs was off by 14 kJ/mol (81% of its mean size), with the right sign in 40 of the 53 changes of 10 kJ/mol or more.", "On 29, the kelvins at which a measured pressure is reached were off by 8%, 12%, 8% and 12%, in that order of methods, and the pressures by a mean 1.0, 1.6, 1.0 and 1.7 powers of ten. For the 16 metal-organics, hypothetical packings included, log10 of the calculated pressure over the measured one averaged +1.2, +1.9, +0.1 and +2.4, and 9 M(acac)3's entropies of sublimation were 12 to 20% too high, which r²SCAN+rVV10's high enthalpies offset.", "Hypothetical packings were off by 24% in 25 enthalpies and 15% in 6 temperatures, in rev-vdW-DF2. The worst temperature, ZrBr4's, was off by -44%.", "A second DFT program, our DFT code, repeated 44 early crystals' static energies on the same structures. It differed by a mean 1.5% in r²SCAN+rVV10, but was always lower in rev-vdW-DF2: by 4 to 7% for compounds with carbon, and by up to 18% for halides.", "In small crystals, 680 eV (six tested) or finer grids (five) moved the static energies by 0.6% at most. Another 3 Å on the least vacuum and the mesh's least repeat (eleven) moved them by up to 0.3%, or 2% in SbI3. A larger cell for the vibrations moved six crystals' entropies by up to 1.6%, and their lowest optical modes by up to 7%, but in 39 whose first cell had forces of over 0.04 eV/Å it moved the entropy by up to 6%, and in 17 of those a low mode by 10 to 58%. ", "For a random 30 early molecules of over 35 atoms, a longer search of the gas's shapes, from another seed, gained at most 0.6 kJ/mol (0.3% of the static energy). "], "spin": {"net_unpaired_electrons": "0", "about": "No other spin of the crystal's own molecule was calculated."}, "sublimation": [{"change": "Rh(acac)3, crystal → Rh(acac)3, gas", "static_energy_kJ_per_mol": {"rev-vdW-DF2": 147.3, "r²SCAN-D4": 140.1, "r²SCAN+rVV10": 155.9, "PBE0-D4": 136.1, "range": "19.8 kJ/mol, 14% of their mean size"}, "enthalpy_at_298_K_kJ_per_mol": {"rev-vdW-DF2": 141.1, "r²SCAN-D4": 133.9, "r²SCAN+rVV10": 149.7, "PBE0-D4": 129.9, "range": "19.8 kJ/mol, 14% of their mean size"}, "entropy_at_298_K_and_1_bar_J_per_mol_K": 269, "zero_point_change_kJ_per_mol": -6.4}], "vapour_pressure_over_the_crystal": {"°C": [25, 125, 175, 225], "log10_Pa": {"r²SCAN-D4": [-4.4, 1.4, 3.3, 4.9], "r²SCAN+rVV10": [-7.2, -0.7, 1.5, 3.2], "PBE0-D4": [-3.7, 2.0, 3.8, 5.3]}, "K_at_which_it_is_133_Pa_(1_Torr)": {"rev-vdW-DF2": 438, "r²SCAN-D4": 415, "r²SCAN+rVV10": 465, "PBE0-D4": 402, "range": "63 K, 15% of their mean size"}}, "parts_of_the_first_static_energy_kJ_per_mol": {"parting_the_rigid_molecules_in_rev-vdW-DF2": 154.6, "their_relaxing_in_the_gas_in_rev-vdW-DF2": -7.3, "the_D4_term_of_r²SCAN-D4": 83.8, "the_D4_term_of_PBE0-D4": 142.5}, "in_rev-vdW-DF2": {"mean_bonds_Å": {"relaxed_crystal": {"Rh–O": 2.007}, "gas": {"Rh–O": 2.003}}, "crystal": {"density_g_per_cm3": 1.663, "short_contacts_between_molecules_Å": {"O···H": 2.28, "C···H": 2.74, "H···H": 2.2, "Rh···C": 4.33}, "lowest_optical_modes_at_Γ_cm-1": "14 16 21 24 25 27 33 37 43 47 53 57", "space_group": "P2_1/c", "hall_symbol": "-P 2ybc", "cell_Å_and_degrees": [13.555, 7.379, 16.188, 90.0, 99.167, 90.0], "fractional_sites": "Rh 0.7381 0.7694 0.4672; O 0.7547 0.0210 0.5149; O 0.8752 0.6836 0.5182; O 0.8000 0.8596 0.3705; O 0.7097 0.5180 0.4228; O 0.6047 0.8454 0.4053; O 0.6870 0.6861 0.5706; C 0.9253 0.9738 0.5785; C 0.7753 0.5764 0.2960; C 0.5148 0.7410 0.5132; C 0.8372 0.0752 0.5593; C 0.9407 0.7918 0.5582; C 0.8089 0.7564 0.3078; C 0.7303 0.4685 0.3509; C 0.5232 0.8167 0.4350; C 0.5927 0.6846 0.5754; C 0.8336 0.2653 0.5925; C 0.0410 0.7070 0.5878; C 0.8621 0.8415 0.2427; C 0.7022 0.2751 0.3285; C 0.4293 0.8682 0.3771; C 0.5688 0.6203 0.6584; H 0.9900 0.0444 0.6126; H 0.7884 0.5125 0.2378; H 0.4390 0.7270 0.5275; H 0.7915 0.3551 0.5453; H 0.9089 0.3207 0.6126; H 0.7937 0.2644 0.6469; H 0.0381 0.6293 0.6458; H 0.0995 0.8107 0.6014; H 0.0606 0.6097 0.5415; H 0.8830 0.9819 0.2601; H 0.8144 0.8392 0.1808; H 0.9301 0.7633 0.2372; H 0.7170 0.1881 0.3842; H 0.7428 0.2225 0.2800; H 0.6215 0.2663 0.3047; H 0.4472 0.9595 0.3280; H 0.3747 0.9310 0.4116; H 0.3948 0.7448 0.3470; H 0.6307 0.5389 0.6915; H 0.4990 0.5416 0.6499; H 0.5597 0.7379 0.6988"}, "gas": {"Rh(acac)3": {"search": "The learned potential OrbMol-v2 relaxed 16 shaken starts, with any groups turned, and no other isomer tried. DFT relaxed the shape that it has in the crystal's start, and the potential's lowest. They ended within 0.3 kJ/mol.", "ligand_atoms_at_bonding_distance": "Rh has 6 O", "dipole_D": 0.01, "symmetry_within_0.3_Å": {"symmetry_number": 6, "is_chiral": true}, "lowest_modes_cm-1": "31 31 44 47 47 51 56 56 56 69 69 69", "structure_Å": "Rh 0.000 0.000 0.000; O -0.785 1.458 1.126; O -1.408 -1.363 0.415; O 1.011 -0.592 1.624; O 0.809 -1.341 -1.248; O 1.523 1.240 -0.391; O -1.150 0.598 -1.526; C -2.641 0.115 1.856; C 2.192 -2.328 0.453; C 0.449 2.213 -2.309; C -1.868 1.287 1.798; C -2.394 -1.102 1.197; C 1.854 -1.562 1.581; C 1.684 -2.195 -0.850; C 1.494 2.057 -1.383; C -0.770 1.515 -2.343; C -2.297 2.501 2.582; C -3.346 -2.256 1.382; C 2.513 -1.855 2.906; C 2.171 -3.119 -1.938; C 2.734 2.906 -1.509; C -1.775 1.823 -3.424; H -3.532 0.153 2.482; H 2.932 -3.114 0.606; H 0.600 2.960 -3.088; H -2.423 3.354 1.898; H -1.502 2.772 3.295; H -3.232 2.332 3.129; H -3.763 -2.544 0.405; H -4.166 -2.011 2.068; H -2.795 -3.128 1.768; H 1.740 -2.076 3.659; H 3.053 -0.960 3.249; H 3.211 -2.698 2.843; H 1.318 -3.682 -2.346; H 2.930 -3.823 -1.574; H 2.591 -2.524 -2.763; H 2.862 3.501 -0.591; H 2.689 3.579 -2.374; H 3.617 2.255 -1.599; H -1.967 0.912 -4.012; H -1.432 2.621 -4.093; H -2.730 2.119 -2.963"}}}, "run_times": ["r²SCAN single point on a molecule, to choose its spin, in VASP (43 atoms): 80 s on 16 vCPUs (AMD EPYC).", "rev-vdW-DF2 relaxation of a crystal and its cell in VASP (172 atoms): 2,814 s on 16 vCPUs (Intel Xeon).", "rev-vdW-DF2 force constants of a crystal by finite differences in VASP, 26 runs (344 atoms): 2,422 to 6,916 s each on 32 vCPUs (AMD EPYC, Intel Xeon).", "phonons and free energies from the force constants, in Phonopy (172 atoms): 9 s on 4 vCPUs (Intel Xeon).", "single points on a crystal, up to r²SCAN+rVV10, in VASP (172 atoms): 873 s on 16 vCPUs (Intel Xeon).", "single points on a crystal, up to PBE0, in VASP (172 atoms): 3,708 s on 16 vCPUs (AMD EPYC).", "rev-vdW-DF2 single point on a molecule in its crystal's shape, in VASP (43 atoms): 373 s on 16 vCPUs (AMD EPYC).", "a search of a molecule's shapes, with the learned potential OrbMol-v2 (43 atoms): 88 s on 8 vCPUs (AMD EPYC).", "rev-vdW-DF2 relaxation of a molecule in VASP, 2 runs (43 atoms): 1,047 to 1,384 s each on 16 vCPUs (AMD EPYC).", "rev-vdW-DF2 force constants of a molecule by finite differences in VASP, 2 runs (43 atoms): 1,510 to 1,553 s each on 16 vCPUs (Intel Xeon).", "single points on a molecule, up to r²SCAN+rVV10, in VASP (43 atoms): 485 s on 16 vCPUs (AMD EPYC).", "single points on a molecule, up to PBE0, in VASP (43 atoms): 423 s on 16 vCPUs (AMD EPYC)."]}